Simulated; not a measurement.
{"formula": "C14H18", "space_group": "P2_1/c", "property": "electric field gradients and quadrupole couplings", "method": {"name": "r²SCAN+rVV10", "program": "dft", "known_error": "In our tests on 74 crystals, 83 quadrupole couplings of various elements lay typically 10% from the measured ones, and within 25% four times in five, though small ones can be far off."}, "notes": ["The gradients are for atoms at rest. Vzz is the tensor's principal value of largest size. A coupling is the size of eQVzz/h, for the isotope's tabulated quadrupole moment Q (Stone, IAEA, INDC(NDS)-0833, 2021). A site's number counts its element's sites in the structure's order.", "Our tests had no ²H. Where water or a CH₃, NH₃ or NH₄ group turns, a measured coupling is an average, and can be far smaller.", "The remaining notes are on the crystal's structure and ground state.", "In a crystal of molecules, the gap in r²SCAN+rVV10 was typically 35 to 45% narrower than by G₀W₀ in our tests."], "caution": "Some of these results are doubtful; see the notes after them.", "values": {"sites": {"C1": {"Vzz_1e21_V_per_m2": 0.51, "asymmetry": 0.72}, "C2": {"Vzz_1e21_V_per_m2": -1.78, "asymmetry": 0.89}, "C3": {"Vzz_1e21_V_per_m2": 2.79, "asymmetry": 0.61}, "C4": {"Vzz_1e21_V_per_m2": -0.63, "asymmetry": 0.87}, "C5": {"Vzz_1e21_V_per_m2": 1.73, "asymmetry": 0.65}, "C6": {"Vzz_1e21_V_per_m2": 1.81, "asymmetry": 0.35}, "C7": {"Vzz_1e21_V_per_m2": 1.8, "asymmetry": 0.26}, "H1": {"Vzz_1e21_V_per_m2": 2.68, "asymmetry": 0.02, "Vzz_axis": "towards a neighbouring C", "isotope": "2H", "quadrupole_coupling_size_MHz": 0.185, "highest_NQR_line_MHz": 0.14}, "H2": {"Vzz_1e21_V_per_m2": 2.92, "asymmetry": 0.05, "Vzz_axis": "towards a neighbouring C", "isotope": "2H", "quadrupole_coupling_size_MHz": 0.202, "highest_NQR_line_MHz": 0.154}, "H3": {"Vzz_1e21_V_per_m2": 2.73, "asymmetry": 0.03, "Vzz_axis": "towards a neighbouring C", "isotope": "2H", "quadrupole_coupling_size_MHz": 0.189, "highest_NQR_line_MHz": 0.143}, "H4": {"Vzz_1e21_V_per_m2": 2.75, "asymmetry": 0.01, "Vzz_axis": "towards a neighbouring C", "isotope": "2H", "quadrupole_coupling_size_MHz": 0.19, "highest_NQR_line_MHz": 0.143}, "H5": {"Vzz_1e21_V_per_m2": 2.9, "asymmetry": 0.08, "Vzz_axis": "towards a neighbouring C", "isotope": "2H", "quadrupole_coupling_size_MHz": 0.2, "highest_NQR_line_MHz": 0.154}, "H6": {"Vzz_1e21_V_per_m2": 2.92, "asymmetry": 0.07, "Vzz_axis": "towards a neighbouring C", "isotope": "2H", "quadrupole_coupling_size_MHz": 0.202, "highest_NQR_line_MHz": 0.155}, "H7": {"Vzz_1e21_V_per_m2": 2.78, "asymmetry": 0.01, "Vzz_axis": "towards a neighbouring C", "isotope": "2H", "quadrupole_coupling_size_MHz": 0.192, "highest_NQR_line_MHz": 0.144}, "H8": {"Vzz_1e21_V_per_m2": 2.94, "asymmetry": 0.07, "Vzz_axis": "towards a neighbouring C", "isotope": "2H", "quadrupole_coupling_size_MHz": 0.203, "highest_NQR_line_MHz": 0.156}, "H9": {"Vzz_1e21_V_per_m2": 2.9, "asymmetry": 0.06, "Vzz_axis": "towards a neighbouring C", "isotope": "2H", "quadrupole_coupling_size_MHz": 0.2, "highest_NQR_line_MHz": 0.153}}}, "structure": {"cell": {"a": 9.001, "b": 5.25, "c": 11.755, "beta": 112.45}, "sites": [["C", "4e", 0.0536, 0.1067, 0.4935], ["C", "4e", 0.1366, 0.2463, 0.7233], ["C", "4e", 0.1458, 0.235, 0.6116], ["C", "4e", 0.2713, 0.0597, 0.274], ["C", "4e", 0.2829, 0.0828, 0.1466], ["C", "4e", 0.3147, 0.6177, 0.5678], ["C", "4e", 0.4316, 0.0978, 0.1179], ["H", "4e", 0.0207, 0.7494, 0.0719], ["H", "4e", 0.0602, 0.1534, 0.7632], ["H", "4e", 0.1359, 0.0332, 0.4527], ["H", "4e", 0.2347, 0.6294, 0.7931], ["H", "4e", 0.2395, 0.6146, 0.4704], ["H", "4e", 0.3495, 0.6942, 0.107], ["H", "4e", 0.3781, 0.1203, 0.3522], ["H", "4e", 0.4373, 0.2579, 0.5537], ["H", "4e", 0.4543, 0.5543, 0.3086]], "relaxed_in": "r²SCAN+rVV10", "starting_structure": "a measured one from the Crystallography Open Database"}, "ground_state": {"method": "r²SCAN+rVV10", "program": "dft", "energy_above_hull_meV_per_atom": 247, "magnetic_order": "none"}, "notes_on_the_results": {"notes": ["Where the asymmetry is near 1, Vzz's sign and axis say little.", "The remaining notes are on the crystal's structure and ground state.", "Its volume ends 7% smaller than in the measured structure from which it began. The calculation leaves out thermal and zero-point expansion."]}, "run_times": {"this_property": ["r²SCAN+rVV10 single point with electric field gradients (64 atoms, 96 k-points): 14 s on 16 vCPUs (AMD EPYC)."]}}